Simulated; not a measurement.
{"formula": "Au2IBr", "space_group": "P2/c", "property": "orbital make-up of the electronic states", "method": {"name": "r²SCAN+rVV10, with Löwdin's projections of the states", "program": "our DFT code", "known_error": "In our tests on 61 crystals, our DFT code and VASP agreed within 0.05 eV on a centre and 1 point on a share nine times in ten, but another choice of orbitals often changes a share by 10 to 60% of itself, and typically moves a centre by 0.1 eV, or by 0.3 for an early metal's d and 0.7 for a metal's p."}, "notes": ["Our DFT code projects the states on free atoms' orbitals, made orthogonal by Löwdin's method, and our own script averages over energy, so counts and shares are approximate.", "A shell's centre is the mean energy of the middle 80% of its filled states, over all its element's atoms, and its marks are the means around their 10% and 90% points. Its count includes its share of the bonds, so a formally empty shell has one too.", "Energies are from the valence-band top, and states are counted down to −12 eV, or −17 for I 5p and Br 4p. A shell may have gaps between its marks, so its centre is a mean and needn't be a level. Weight in a distant band can pull a mark far out, and the centre too.", "The shares of the highest filled and the lowest empty state are means over any states that are degenerate with them. Those within 0.3 eV can differ, since a flatter band nearby can outweigh that state.", "These states are calculated without spin–orbit coupling, which would split Au 5d, Br 4p and I 5p.", "The remaining notes are on the crystal's structure and ground state.", "In our tests on compounds of Rh, Ir, Pd, Pt or Au with oxygen or a halogen, the gap in r²SCAN+rVV10 was typically 30 to 50% narrower than HSE06's, which may itself be too wide."], "caution": "Some of these results are doubtful; see the notes after them.", "structure": {"cell": {"a": 7.177, "b": 4.967, "c": 13.676, "beta": 95.64}, "sites": [["Au", "4g", 0.0218, 0.162, 0.3587], ["Au", "4g", 0.2614, 0.1914, 0.9945], ["I", "4g", 0.3121, 0.4648, 0.3592], ["Br", "4g", 0.2606, 0.1204, 0.6361]], "relaxed_in": "r²SCAN+rVV10", "starting_structure": "a calculated one from the Alexandria database"}, "values": {"filled_shells": {"Au 5d": {"electrons_per_atom": 9.7, "centre_eV": -2.88, "lower_mark_eV": -4.7, "upper_mark_eV": -1.3}, "I 5p": {"electrons_per_atom": 5.1, "centre_eV": -2.83, "lower_mark_eV": -5.4, "upper_mark_eV": -0.6}, "Br 4p": {"electrons_per_atom": 5.3, "centre_eV": -3.28, "lower_mark_eV": -5.7, "upper_mark_eV": -1.1}}, "shares_within_0.3_eV_of_the_valence_band_top_percent": {"Au 5d": 46, "I 5p": 26, "Br 4p": 13, "the rest": 14}, "shares_within_0.3_eV_of_the_conduction_band_bottom_percent": {"I 5p": 17, "Br 4p": 16, "Au 5d": 13, "the rest": 53}, "shares_of_the_highest_filled_state_percent": {"Au 5d": 42, "I 5p": 25, "Br 4p": 19, "the rest": 15}, "shares_of_the_lowest_empty_state_percent": {"Au 5d": 21, "Br 4p": 16, "I 5p": 14, "the rest": 49}}, "ground_state": {"method": "r²SCAN+rVV10", "program": "our DFT code", "energy_above_hull_meV_per_atom": 35, "magnetic_order": "none"}, "notes_on_the_results": {"notes": ["The rest of the states lies in shells that aren't named, such as most elements' outer s, or in no orbital, as between the atoms. At the conduction-band bottom it is so large that the named shells are a poor description. Most metals' empty p shells aren't projected on, so their neighbours' counts and shares take in part of that weight."]}, "run_times": {"this_property": ["Our DFT code, r²SCAN+rVV10 single point with density of states (16 atoms, 60 k-points, 352-point k-mesh for the density of states): 77 s on 16 vCPUs (Intel Xeon)."]}}